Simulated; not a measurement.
{"material": "amorphous Zr₅₀Si₃₁Al₁₉", "nominal_atomic_percent": {"Al": 19.0, "Si": 31.0, "Zr": 50.0}, "how_its_cells_were_made": "The learned potential PET-MAD-S 1.6 cooled 6 melts of about 100 atoms (starting temperature 2300 to 2900 K) at 26 to 31 K/ps, with its pressure corrected to DFT's, to 45% of their starting temperature, and then to 300 K in a few ps. VASP, in r²SCAN at one k-point, without spin, then relaxed each glass's atoms and volume at 0 K. So fast a quench leaves more disorder than a real glass has, and the composition may really crystallise or unmix.", "cell": "Number 5 of 6. One cell's values scatter about the glass's.", "atoms_in_the_cell": {"Al": 18, "Si": 30, "Zr": 48}, "structure": {"method": "A learned potential's quench, relaxed in r²SCAN by VASP.", "cubic_cell_side_angstrom": 12.216, "positions_angstrom": {"Al": [[8.65, 7.41, 10.38], [7.47, 1.22, 4.55], [1.83, 4.3, 3.62], [11.04, 5.6, 5.49], [1.58, 9.96, 11.09], [3.75, 8.33, 1.7], [9.0, 4.82, 1.37], [5.44, 1.44, 6.29], [5.97, 7.83, 3.02], [3.51, 11.97, 11.04], [8.06, 2.37, 2.26], [0.55, 4.64, 9.81], [11.25, 11.21, 10.1], [0.27, 6.18, 12.01], [3.42, 10.25, 7.2], [11.78, 1.62, 9.72], [2.81, 2.35, 5.33], [10.29, 5.5, 10.27]], "Si": [[7.01, 10.6, 9.37], [11.16, 10.15, 0.11], [3.65, 5.26, 5.27], [11.4, 7.84, 3.42], [5.31, 10.35, 2.34], [7.65, 9.03, 1.6], [3.78, 9.56, 9.57], [2.53, 11.89, 4.28], [5.46, 2.53, 9.92], [9.43, 1.88, 6.08], [3.63, 2.97, 2.61], [6.19, 6.11, 8.14], [0.82, 2.07, 7.5], [0.6, 0.54, 5.26], [1.96, 6.34, 1.63], [1.78, 8.76, 6.21], [5.15, 0.29, 0.79], [9.03, 12.1, 9.41], [10.6, 2.81, 2.38], [12.18, 11.44, 1.93], [6.93, 5.19, 2.79], [12.18, 9.99, 8.11], [5.26, 11.28, 5.89], [7.3, 4.38, 6.86], [9.35, 2.34, 10.33], [2.81, 5.34, 9.19], [3.17, 1.55, 0.7], [8.52, 8.46, 5.89], [11.57, 6.21, 8.11], [9.92, 10.42, 5.42]], "Zr": [[7.53, 11.83, 1.74], [4.79, 0.6, 3.51], [0.94, 0.53, 11.88], [6.18, 9.06, 7.15], [5.66, 3.45, 4.42], [4.68, 3.88, 7.61], [2.57, 2.48, 9.74], [1.45, 4.72, 6.95], [8.92, 6.45, 7.59], [4.97, 0.01, 8.64], [3.81, 7.2, 7.28], [2.3, 4.07, 0.31], [7.11, 0.73, 11.1], [11.4, 8.24, 10.26], [7.64, 2.05, 8.14], [6.19, 6.37, 5.38], [10.12, 0.64, 0.46], [11.86, 2.95, 5.06], [10.2, 0.48, 3.87], [10.54, 3.6, 7.99], [9.96, 9.98, 2.55], [7.58, 4.48, 9.99], [7.88, 11.72, 6.8], [11.01, 0.09, 7.26], [5.55, 10.12, 11.8], [11.34, 8.24, 6.3], [7.21, 10.17, 4.26], [3.85, 9.4, 4.48], [5.64, 3.1, 0.76], [0.45, 10.25, 4.33], [1.63, 6.98, 4.31], [1.03, 1.67, 2.59], [8.86, 4.05, 4.56], [4.32, 5.59, 2.44], [1.52, 7.88, 8.75], [3.03, 7.38, 11.36], [6.03, 7.99, 9.91], [1.69, 11.89, 8.82], [6.75, 6.7, 0.41], [8.67, 10.04, 11.48], [2.79, 11.07, 1.6], [10.08, 7.43, 0.71], [11.67, 5.29, 2.48], [4.84, 5.1, 10.76], [11.37, 3.41, 11.94], [0.75, 8.69, 1.39], [9.39, 9.57, 8.3], [8.8, 7.07, 3.5]]}}, "density": {"method": "The volume that VASP's r²SCAN gave after the learned potential's quench.", "known_error": "Against 31 measured amorphous metals it was 3% high on average, and its root-mean-square error in a change was 9%.", "g_per_cm3": 5.2}, "resistivity": {"method": "Calculated by the Kubo–Greenwood formula, in r²SCAN without spin, by our plane-wave PAW DFT code, at 500 eV on a shifted 3×3×3 mesh. The formula's delta function is broadened to a half-width of 0.1 eV at 1/e of its height. The conductivity is averaged over the axes. The structure is VASP's relaxed one, with no thermal motion, so the temperature enters only by the Fermi function. Spin–orbit coupling, localisation beyond the cell, and a real sample's impurities, voids and surfaces are left out.", "known_error": "It narrowly missed our bar on 93 measured amorphous metals with under 40% of Mn, Fe and Co. It was about 10% low on average, and the root-mean-square error of the logarithm was 26% (32% among films), against 53% for one constant. By a split made afterwards, the 71 that are based on transition metals give 21% against 28%, with 83% of clearly different pairs in the right order, where our bar is 85%. All ten that measure over 300 µΩ cm came out at 0.4 to 0.7 of that. Only one of the 93 held nitrogen, and none was a boride or phosphide of an early transition metal.", "cautions": ["Some of these results are doubtful; see the notes after them."], "at_300_k_microohm_cm": 237.0, "at_other_broadenings_microohm_cm": {"0.05 eV": 251.0, "0.2 eV": 226.0, "0.4 eV": 209.0}, "notes_on_the_results": {"cautions": ["In this cell, the program found no broadening at which the conductivity is level at 300 K.", "The ten checked alloys that were calculated at over 200 µΩ cm came out at 0.5 to 1.4 of their measured values, and mostly too low."]}}, "density_of_states": {"method": "Our sums over the same levels, in r²SCAN without spin, by our plane-wave PAW DFT code, each broadened by exp(−x²/s²) with s = 0.15 eV, and counting both spins.", "known_error": "It wasn't checked against measurements. A measured Sommerfeld coefficient is larger than the bare one, by the electrons' coupling to vibrations and spins.", "at_the_fermi_level_per_ev_and_atom": 0.53}, "run_times": ["r²SCAN ground state and Kubo–Greenwood sums in our DFT code (96 atoms): 158 s on 16 vCPUs (AMD EPYC)."]}